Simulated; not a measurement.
{"formula": "MgFeV(P2O7)2", "space_group": "P1", "property": "electronic permittivity and Born charges", "method": {"name": "HSE06 perturbation theory, with the ions held, on the structure from r²SCAN+U (U = 2.5 eV on Fe and 1 eV on V), in its magnetic order", "program": "dft", "known_error": "In our tests of HSE06 on 15 magnetic insulators, beside four in which it gave no value or didn't finish, the electronic permittivity was typically 6% from the measured one, and no crystal's mean error was much over 10%, except in two compounds of Eu, whose values were 20 and 51% too high."}, "notes": ["The indices and the reflectance, at normal incidence, hold well below the gap and above the vibrations, and the polarisability is by Clausius and Mossotti's relation. A single permittivity is a mean over directions, and the single index and the reflectance follow from the mean electronic permittivity. The principal indices are listed lowest first, and the birefringence is their spread.", "Tensors have x along a and y in the plane of a and b, and a Born tensor is that of the atom at its site's listed position, with a row for each direction of the field. An element's sites are numbered in the structure's order.", "The structure's stability wasn't tested in HSE06.", "The remaining notes are on the crystal's structure and ground state.", "In our tests on oxides, the gap in r²SCAN with a U missed measured ones by 0.5 eV on average, and was about as often too wide as too narrow.", "r²SCAN+U can choose the wrong magnetic order, or give one to a crystal that really has none."], "caution": "Some of these results are doubtful; see the notes after them.", "structure": {"cell": {"a": 4.85, "b": 6.878, "c": 8.245, "alpha": 90.44, "beta": 90.91, "gamma": 109.18}, "sites": [["Mg", "1a", -0.0012, 0.0039, -0.0023], ["Fe", "1a", 0.5796, 0.5604, 0.8564], ["V", "1a", 0.0235, 0.0294, 0.3794], ["P", "1a", 0.0252, 0.3906, 0.0886], ["P", "1a", 0.1947, 0.8153, 0.6845], ["P", "1a", 0.4203, 0.7914, 0.1873], ["P", "1a", 0.6094, 0.2113, 0.5907], ["O", "1a", 0.0719, 0.807, 0.516], ["O", "1a", 0.2034, 0.912, 0.1806], ["O", "1a", 0.202, 0.3418, 0.9485], ["O", "1a", 0.2371, 0.5541, 0.2097], ["O", "1a", 0.346, 0.6591, 0.7116], ["O", "1a", 0.4209, 0.2051, 0.4414], ["O", "1a", 0.4269, 0.0407, 0.7188], ["O", "1a", 0.5723, 0.8065, 0.0234], ["O", "1a", 0.6257, 0.8425, 0.3301], ["O", "1a", 0.6845, 0.4074, 0.6909], ["O", "1a", 0.7864, 0.4704, 0.0348], ["O", "1a", 0.8826, 0.1596, 0.5549], ["O", "1a", 0.9205, 0.1899, 0.1817], ["O", "1a", 0.9702, 0.8071, 0.8181]], "relaxed_in": "r²SCAN+U (U = 2.5 eV on Fe and 1 eV on V)", "starting_structure": "a calculated one from the Alexandria database"}, "values": {"electronic_permittivity": 2.86, "refractive_index": 1.69, "principal_refractive_indices": [1.646, 1.696, 1.728], "birefringence": 0.082, "reflectance_below_the_gap": 0.066, "electronic_polarisability_Å3_per_formula_unit": 23.7, "electronic_permittivity_tensor": [[2.95, -0.08, 0.05], [-0.08, 2.78, 0.06], [0.05, 0.06, 2.84]], "born_charges_e": [{"site": "Mg", "mean": 2.15, "tensor": [[1.92, 0, 0.05], [-0.02, 2.4, 0.19], [-0.07, 0.06, 2.12]]}, {"site": "Fe", "mean": 3.83, "tensor": [[4.18, -0.14, 0.55], [-0.68, 3.53, 0.12], [-0.24, 0.02, 3.79]]}, {"site": "V", "mean": 3.74, "tensor": [[4.29, -0.02, -0.31], [0.02, 3.06, 0.14], [0.72, 0.35, 3.86]]}, {"site": "P1", "mean": 3.79, "tensor": [[3.91, -0.49, 0.05], [0.1, 3.99, -0.04], [0.37, -0.51, 3.48]]}, {"site": "P2", "mean": 3.95, "tensor": [[4.18, -0.54, 0.12], [-0.18, 3.86, -0.9], [0.36, -0.85, 3.8]]}, {"site": "P3", "mean": 3.86, "tensor": [[4.02, 0.24, 0.16], [0.05, 3.74, 0.72], [-0.18, 0.79, 3.83]]}, {"site": "P4", "mean": 4.21, "tensor": [[4.37, -0.36, 0.2], [0.07, 4.37, 0.64], [-0.49, 0.98, 3.9]]}, {"site": "O1", "mean": -1.69, "tensor": [[-1.35, 0.42, -0.72], [0.3, -1.35, 0.73], [-0.66, 0.63, -2.38]]}, {"site": "O2", "mean": -1.81, "tensor": [[-2.31, 0.68, 0.14], [0.78, -1.45, -0.28], [0.34, -0.35, -1.68]]}, {"site": "O3", "mean": -1.74, "tensor": [[-1.88, -0.17, 0.67], [-0.22, -1.69, 0.14], [0.7, 0.24, -1.63]]}, {"site": "O4", "mean": -1.75, "tensor": [[-1.27, -0.7, -0.27], [-0.65, -2.74, -0.56], [-0.3, -0.67, -1.25]]}, {"site": "O5", "mean": -1.92, "tensor": [[-2.52, 1.08, -0.79], [1.12, -1.81, 0.67], [-0.77, 0.63, -1.44]]}, {"site": "O6", "mean": -1.79, "tensor": [[-2.36, -0.51, -0.98], [-0.48, -1.27, -0.38], [-0.75, -0.38, -1.75]]}, {"site": "O7", "mean": -1.84, "tensor": [[-1.38, -0.57, 0.13], [-0.72, -2.7, 0.51], [0.21, 0.48, -1.44]]}, {"site": "O8", "mean": -1.81, "tensor": [[-1.66, -0.06, 0.59], [0.02, -1.49, -0.48], [0.67, -0.41, -2.29]]}, {"site": "O9", "mean": -1.78, "tensor": [[-2.13, -0.6, -0.7], [-0.72, -1.35, -0.64], [-0.89, -0.63, -1.86]]}, {"site": "O10", "mean": -2.0, "tensor": [[-1.29, 0.44, 0.41], [0.48, -2.62, -1.51], [0.51, -1.31, -2.08]]}, {"site": "O11", "mean": -1.83, "tensor": [[-2.58, 0.67, -0.92], [0.47, -1.28, 0.28], [-0.92, 0.45, -1.62]]}, {"site": "O12", "mean": -1.93, "tensor": [[-2.9, 0.74, 0.94], [0.52, -1.27, -0.44], [0.94, -0.57, -1.63]]}, {"site": "O13", "mean": -1.79, "tensor": [[-1.11, 0.2, -0.04], [0.16, -2.36, 0.86], [-0.2, 0.94, -1.9]]}, {"site": "O14", "mean": -1.84, "tensor": [[-2.12, -0.3, 0.74], [-0.42, -1.56, 0.24], [0.65, 0.12, -1.83]]}]}, "ground_state": {"method": "r²SCAN+U", "program": "dft", "energy_above_hull_meV_per_atom": 27, "magnetic_order": "ferrimagnetic"}, "notes_on_the_results": {"notes": ["Where the gap without exact exchange is narrow or closed, as it is here, HSE06's electronic permittivity can be far off."]}, "run_times": {"this_property": ["HSE06 single point (21 atoms, 40 k-points, spin-polarised): 11 min on 16 vCPUs (Intel Xeon).", "HSE06 DFPT permittivity and Born charges with their ground state (21 atoms, 40 k-points, further k-points of its own for the field's response, spin-polarised): 15 min on 32 vCPUs (Intel Xeon).", "Together these used 11 vCPU-hours."]}}